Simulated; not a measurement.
{"material": "amorphous Mg₀.₇Ga₀.₃O₁.₁₅ on 3C-SiC", "family": "amorphous insulators on silicon, germanium and other cubic channels", "design": {"channel": "3C-SiC", "host": "Mg", "guest": "Ga", "share": 0.3, "nitrogen": 0}, "what": "one cell of amorphous Mg₀.₇Ga₀.₃O₁.₁₅", "formula": "Ga18Mg42O69", "method": "Quenched from the melt with the learned potential PET-MAD, which also gave the vibrations, and relaxed with its cell in r²SCAN (our DFT code). The gap with vibrations is from one snapshot, so its difference from the gap at rest is noisy. A gap is at Γ. It passes over one filled level for every 20 anions, and up to as many empty ones that are spread over fewer than ten atoms. The optical permittivity is from r²SCAN in VASP.", "check_against_measurements": {"summary": "This method failed its check, against internal photoemission from one group on 12 channels and photoemission from seven groups on silicon. Between channels, a change in the insulator's conduction edge over the channel's valence edge was 0.68 eV off (root mean square), where 0.5 was allowed and predicting no change gives 0.70. A change of insulator was 0.69 eV off for electrons, against 0.64, and 0.87 for holes, against 0.92. Without silica, both were about twice as far off as predicting no change. Against internal photoemission, the conduction edges of insulators other than silica lay 0.5 eV too low on silicon, on average, and 0.5 eV too high on germanium. Barriers for holes were 0.7 eV too high on average, and Al₂O₃'s and HfO₂'s on silicon 0.9 to 2.3 eV too high. Nine of the alloy channels weren't compared, SiGe among them. The channel's gap, which the barrier for electrons subtracts, is unchecked, as are the density, the permittivity and the bonds.", "properties": {}}, "caveats": ["By our own rule, a cell is partly crystallised if its cations' strongest Bragg peak is over half a perfect crystal's. Glassy ones have 0.15 to 0.4 of it, and some lie between.", "The hybrid's gaps of these glasses can miss those of real films by about 2 eV either way. Silica's is 9.9 eV against a measured 8.9 (Afanas'ev and Stesmans, 2000)."], "quench_ps": 14.7, "partly_crystallised": false, "density_g_cm3": 3.736, "optical_permittivity_zz": 3.08, "gap_ev": {"r2scan": 3.158, "hse06": 4.194, "dielectric_dependent_pbe0": 5.644, "dielectric_dependent_pbe0_with_vibrations": 5.379}, "cations": {"Ga": {"anions_around": 4.333, "median_bond_angstrom": 1.879}, "Mg": {"anions_around": 4.595, "median_bond_angstrom": 2.014}}, "largest_force_left_ev_angstrom": 0.019, "structure_from_learned_potential": {"lattice_angstrom": [[11.453, 0.0, 0.0], [0.0, 11.453, 0.0], [0.0, 0.0, 11.453]], "sites_fractional": [["O", 0.5322, 0.7836, 0.7533], ["Mg", 0.6241, 0.3601, 0.5789], ["Mg", 0.2989, 0.766, 0.5393], ["O", 0.9556, 0.7507, 0.5357], ["O", 0.2549, 0.5141, 0.3446], ["Ga", 0.7647, 0.1636, 0.4728], ["Mg", 0.8244, 0.5633, 0.019], ["Ga", 0.1831, 0.8447, 0.1281], ["O", 0.11, 0.83, 0.9876], ["O", 0.0208, 0.7528, 0.78], ["Mg", 0.2149, 0.3701, 0.2363], ["Ga", 0.0873, 0.8969, 0.7598], ["Mg", 0.3849, 0.215, 0.7721], ["O", 0.8464, 0.9072, 0.8891], ["O", 0.589, 0.8618, 0.2753], ["O", 0.5157, 0.2635, 0.1896], ["O", 0.341, 0.383, 0.8303], ["Mg", 0.3064, 0.0112, 0.6292], ["Mg", 0.5163, 0.6109, 0.652], ["O", 0.5084, 0.4804, 0.5308], ["Ga", 0.437, 0.8683, 0.0554], ["O", 0.5895, 0.7951, 0.016], ["O", 0.8542, 0.0328, 0.4436], ["O", 0.4048, 0.7344, 0.1426], ["O", 0.8365, 0.4227, 0.9104], ["Mg", 0.5651, 0.1163, 0.6002], ["Mg", 0.9689, 0.91, 0.0056], ["O", 0.0382, 0.538, 0.5038], ["Mg", 0.1076, 0.6755, 0.9079], ["Mg", 0.5285, 0.6084, 0.4193], ["O", 0.2973, 0.9556, 0.0939], ["O", 0.5681, 0.5386, 0.2683], ["O", 0.3569, 0.2785, 0.427], ["Mg", 0.2176, 0.2095, 0.4892], ["Mg", 0.3747, 0.1192, 0.1345], ["O", 0.8386, 0.6179, 0.6706], ["Mg", 0.8571, 0.2457, 0.691], ["O", 0.8703, 0.2788, 0.4328], ["O", 0.9698, 0.1641, 0.2491], ["Ga", 0.0984, 0.1021, 0.1737], ["Mg", 0.3372, 0.5979, 0.0443], ["O", 0.8361, 0.8733, 0.123], ["Mg", 0.0134, 0.6209, 0.6649], ["Mg", 0.8967, 0.9118, 0.5551], ["O", 0.591, 0.5356, 0.7811], ["O", 0.2476, 0.4176, 0.6004], ["O", 0.6095, 0.2931, 0.8967], ["Mg", 0.1509, 0.3349, 0.7311], ["Mg", 0.8463, 0.7619, 0.7752], ["Mg", 0.6178, 0.8371, 0.61], ["O", 0.9969, 0.5851, 0.0099], ["Ga", 0.0622, 0.5837, 0.1588], ["Mg", 0.5691, 0.676, 0.1513], ["Ga", 0.396, 0.367, 0.5546], ["O", 0.3705, 0.1627, 0.9465], ["Ga", 0.5798, 0.0091, 0.2122], ["O", 0.7544, 0.6371, 0.1657], ["O", 0.2223, 0.2017, 0.1571], ["Mg", 0.2733, 0.0175, 0.9287], ["O", 0.7879, 0.3852, 0.2092], ["O", 0.2489, 0.1749, 0.6614], ["O", 0.763, 0.6847, 0.9115], ["O", 0.7684, 0.8778, 0.6697], ["Mg", 0.4846, 0.2088, 0.3503], ["O", 0.0166, 0.2651, 0.6483], ["Mg", 0.8514, 0.0792, 0.1503], ["O", 0.3153, 0.4316, 0.1022], ["Ga", 0.7928, 0.6725, 0.5167], ["Ga", 0.8383, 0.7562, 0.2396], ["O", 0.5839, 0.9607, 0.4972], ["Mg", 0.9912, 0.1536, 0.4182], ["Ga", 0.4653, 0.901, 0.3934], ["O", 0.1926, 0.6804, 0.1564], ["O", 0.4454, 0.0496, 0.2963], ["Mg", 0.0223, 0.1521, 0.9049], ["O", 0.5169, 0.5474, 0.0184], ["O", 0.3889, 0.8911, 0.8978], ["O", 0.2769, 0.6455, 0.8927], ["O", 0.998, 0.0677, 0.049], ["O", 0.6309, 0.6855, 0.5388], ["O", 0.1325, 0.0367, 0.8341], ["O", 0.9778, 0.6765, 0.2677], ["O", 0.2307, 0.8654, 0.6874], ["O", 0.1193, 0.0672, 0.4885], ["O", 0.7948, 0.7914, 0.3877], ["Mg", 0.5865, 0.6635, 0.894], ["Mg", 0.8926, 0.424, 0.5221], ["O", 0.6454, 0.0174, 0.8577], ["Mg", 0.0151, 0.4384, 0.9127], ["Mg", 0.5056, 0.4263, 0.8795], ["Mg", 0.7165, 0.9407, 0.3811], ["O", 0.7979, 0.537, 0.4223], ["O", 0.5174, 0.017, 0.0692], ["O", 0.7398, 0.128, 0.6385], ["Mg", 0.2961, 0.6748, 0.2992], ["Mg", 0.7567, 0.5005, 0.7646], ["O", 0.3309, 0.9355, 0.4797], ["O", 0.7118, 0.0824, 0.2637], ["O", 0.3491, 0.6501, 0.6566], ["O", 0.8585, 0.168, 0.8418], ["O", 0.9693, 0.9883, 0.6871], ["Mg", 0.1791, 0.9362, 0.3979], ["O", 0.1159, 0.9481, 0.238], ["Mg", 0.0855, 0.1108, 0.6597], ["Mg", 0.9465, 0.3339, 0.2736], ["Ga", 0.741, 0.8342, 0.9877], ["Ga", 0.7653, 0.2751, 0.9303], ["O", 0.4915, 0.2746, 0.6499], ["O", 0.7763, 0.3839, 0.6435], ["Mg", 0.268, 0.3106, 0.9809], ["O", 0.1782, 0.7594, 0.4118], ["Ga", 0.0395, 0.6831, 0.4182], ["O", 0.4191, 0.7376, 0.4064], ["Ga", 0.7904, 0.0174, 0.768], ["Ga", 0.7297, 0.5136, 0.2786], ["Mg", 0.2724, 0.5305, 0.7582], ["Ga", 0.5174, 0.9371, 0.8104], ["O", 0.1091, 0.2974, 0.9048], ["O", 0.4523, 0.0431, 0.7092], ["O", 0.7424, 0.1777, 0.0558], ["O", 0.0576, 0.4319, 0.1915], ["O", 0.0948, 0.5123, 0.776], ["Ga", 0.1683, 0.4495, 0.46], ["O", 0.1122, 0.3107, 0.3943], ["Mg", 0.5717, 0.1414, 0.9648], ["O", 0.6186, 0.2257, 0.4572], ["Mg", 0.4805, 0.4283, 0.1517], ["Mg", 0.3402, 0.7643, 0.7866], ["Mg", 0.6854, 0.25, 0.198]]}, "structure_after_r2scan": {"lattice_angstrom": [[11.6, -0.057, -0.075], [-0.057, 11.187, 0.019], [-0.075, 0.019, 11.577]], "sites_fractional": [["O", 0.5331, 0.7809, 0.7513], ["Mg", 0.6202, 0.366, 0.5832], ["Mg", 0.2976, 0.7622, 0.5378], ["O", 0.9574, 0.7532, 0.5298], ["O", 0.2555, 0.5083, 0.3476], ["Ga", 0.7666, 0.171, 0.4796], ["Mg", 0.824, 0.5709, 0.0151], ["Ga", 0.1806, 0.8453, 0.1285], ["O", 0.1061, 0.8299, 0.9897], ["O", 0.0214, 0.7515, 0.7787], ["Mg", 0.213, 0.3701, 0.2354], ["Ga", 0.0875, 0.8983, 0.7625], ["Mg", 0.3855, 0.2137, 0.7729], ["O", 0.8564, 0.9076, 0.883], ["O", 0.5889, 0.8531, 0.2765], ["O", 0.5161, 0.2628, 0.191], ["O", 0.3394, 0.3816, 0.8289], ["Mg", 0.3128, 0.0082, 0.6342], ["Mg", 0.5158, 0.615, 0.6524], ["O", 0.5046, 0.4839, 0.5304], ["Ga", 0.4347, 0.8639, 0.0537], ["O", 0.5873, 0.7935, 0.0164], ["O", 0.8503, 0.0375, 0.4471], ["O", 0.4069, 0.7283, 0.143], ["O", 0.8342, 0.4243, 0.9076], ["Mg", 0.5672, 0.1193, 0.6019], ["Mg", 0.9654, 0.9081, 0.0081], ["O", 0.0377, 0.536, 0.5001], ["Mg", 0.1085, 0.6746, 0.906], ["Mg", 0.5311, 0.6111, 0.4188], ["O", 0.2981, 0.9522, 0.0933], ["O", 0.5702, 0.543, 0.2681], ["O", 0.362, 0.2695, 0.4318], ["Mg", 0.2222, 0.1992, 0.4862], ["Mg", 0.374, 0.1192, 0.1359], ["O", 0.8432, 0.6164, 0.6654], ["Mg", 0.8598, 0.2492, 0.6947], ["O", 0.8732, 0.2846, 0.4346], ["O", 0.9666, 0.1635, 0.25], ["Ga", 0.0943, 0.1049, 0.175], ["Mg", 0.3416, 0.5952, 0.0404], ["O", 0.8289, 0.8822, 0.1162], ["Mg", 0.016, 0.6228, 0.6603], ["Mg", 0.9028, 0.916, 0.5533], ["O", 0.5919, 0.5319, 0.7771], ["O", 0.2469, 0.4171, 0.6], ["O", 0.6097, 0.2836, 0.8891], ["Mg", 0.1521, 0.3359, 0.7328], ["Mg", 0.8491, 0.7598, 0.7745], ["Mg", 0.6211, 0.8398, 0.6131], ["O", 0.9961, 0.5853, 0.008], ["Ga", 0.0597, 0.587, 0.1568], ["Mg", 0.575, 0.6951, 0.1651], ["Ga", 0.3933, 0.3674, 0.5551], ["O", 0.37, 0.1626, 0.9479], ["Ga", 0.5785, 0.0032, 0.2136], ["O", 0.7552, 0.6393, 0.163], ["O", 0.2216, 0.2004, 0.1581], ["Mg", 0.2717, 0.0161, 0.9317], ["O", 0.7858, 0.3847, 0.2102], ["O", 0.2514, 0.1705, 0.6601], ["O", 0.7587, 0.6903, 0.9066], ["O", 0.7738, 0.8756, 0.6654], ["Mg", 0.4893, 0.2092, 0.3522], ["O", 0.017, 0.2661, 0.6547], ["Mg", 0.8489, 0.0762, 0.15], ["O", 0.3148, 0.4311, 0.1047], ["Ga", 0.7936, 0.6776, 0.5136], ["Ga", 0.8372, 0.7639, 0.2338], ["O", 0.5823, 0.9615, 0.4982], ["Mg", 0.9912, 0.1569, 0.418], ["Ga", 0.4622, 0.9024, 0.3975], ["O", 0.1923, 0.6803, 0.1584], ["O", 0.4477, 0.0453, 0.2981], ["Mg", 0.0229, 0.152, 0.9053], ["O", 0.514, 0.5374, 0.0103], ["O", 0.3884, 0.8902, 0.8974], ["O", 0.2754, 0.646, 0.893], ["O", 0.9964, 0.0701, 0.0498], ["O", 0.6339, 0.6882, 0.538], ["O", 0.1332, 0.0383, 0.837], ["O", 0.9767, 0.6838, 0.2622], ["O", 0.2281, 0.8653, 0.6896], ["O", 0.112, 0.0613, 0.4897], ["O", 0.7962, 0.7946, 0.3816], ["Mg", 0.5873, 0.6571, 0.8981], ["Mg", 0.887, 0.4316, 0.5237], ["O", 0.6531, 0.9929, 0.8751], ["Mg", 0.0118, 0.4387, 0.9069], ["Mg", 0.5063, 0.42, 0.8741], ["Mg", 0.7143, 0.9429, 0.3842], ["O", 0.797, 0.5404, 0.4196], ["O", 0.5139, 0.016, 0.0734], ["O", 0.7412, 0.1273, 0.6439], ["Mg", 0.2955, 0.6704, 0.2987], ["Mg", 0.7562, 0.5033, 0.7619], ["O", 0.3289, 0.9385, 0.4826], ["O", 0.7091, 0.0808, 0.2628], ["O", 0.3496, 0.6506, 0.658], ["O", 0.8596, 0.1682, 0.8433], ["O", 0.9697, 0.9919, 0.6888], ["Mg", 0.1769, 0.9335, 0.3991], ["O", 0.1177, 0.9487, 0.2387], ["Mg", 0.0884, 0.1115, 0.6574], ["Mg", 0.9413, 0.3366, 0.2744], ["Ga", 0.7289, 0.8552, 0.9702], ["Ga", 0.7636, 0.2729, 0.9277], ["O", 0.4898, 0.2767, 0.6522], ["O", 0.7741, 0.3836, 0.6424], ["Mg", 0.268, 0.3116, 0.9805], ["O", 0.1779, 0.7547, 0.4117], ["Ga", 0.0365, 0.6828, 0.4131], ["O", 0.4164, 0.7372, 0.4076], ["Ga", 0.8054, 0.0155, 0.7626], ["Ga", 0.7296, 0.5167, 0.2766], ["Mg", 0.272, 0.5309, 0.7581], ["Ga", 0.5182, 0.9317, 0.8147], ["O", 0.11, 0.2999, 0.9061], ["O", 0.4604, 0.0426, 0.7139], ["O", 0.7399, 0.1764, 0.0545], ["O", 0.0558, 0.4338, 0.1982], ["O", 0.0959, 0.5141, 0.7743], ["Ga", 0.1662, 0.4452, 0.4603], ["O", 0.1159, 0.3016, 0.3956], ["Mg", 0.5748, 0.1354, 0.9685], ["O", 0.6206, 0.2284, 0.4627], ["Mg", 0.4808, 0.4306, 0.1498], ["Mg", 0.3378, 0.7642, 0.7862], ["Mg", 0.6837, 0.2483, 0.1953]]}, "run_times": ["r²SCAN and HSE06 on the channel's crystal in our DFT code (8 atoms): 9 s on 16 vCPUs (AMD EPYC).", "melt, quench and vibrations of the glass with PET-MAD, 6 runs (129 atoms): 2,548 to 2,621 s each on 4 vCPUs (AMD EPYC).", "r²SCAN relaxation of the glass in our DFT code, 6 runs (129 atoms): 105 to 604 s each on 16 vCPUs (AMD EPYC, Intel Xeon).", "levels of the glass in our DFT code, once with HSE06 and twice with dielectric-dependent PBE0, 6 runs (129 atoms): 422 to 652 s each on 16 vCPUs (AMD EPYC, Intel Xeon).", "melt and quench of the insulator on the channel with PET-MAD, 10 runs (251 atoms): 547 to 1,607 s each on 16 vCPUs (AMD EPYC, Intel Xeon).", "r²SCAN relaxation of the stack in our DFT code, 10 runs (251 atoms): 83 to 375 s each on 16 vCPUs (AMD EPYC, Intel Xeon)."]}